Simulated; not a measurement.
{"formula": "SnS", "space_group": "Fm-3m", "property": "phonon spectrum", "method": {"name": "harmonic phonons by finite displacements in r²SCAN", "program": "Our DFT code for the forces and phonopy 4.13 for the interpolation, with our own scripts for the force constants and sums", "known_error": "In our tests of r²SCAN, 11 of 136 crystals with a measured structure had an imaginary mode, and in 7 crystals whose lowest mode was at 20i to 73i cm⁻¹, VASP's lay within 9 cm⁻¹ of it."}, "notes": ["The force constants are from frozen waves at 8 distinct wavevectors, on a superlattice that is at least 16 Å across.", "The electrons are smeared by 0.15 eV, which weakens any anomaly that comes from the Fermi surface.", "The zone's boundary is listed only where a wave doubles the cell.", "The dispersion's lines are in the reciprocal axes of the conventional cell, and run from Γ up to the wave that doubles the primitive cell. A point with * is interpolated, which is least sure for the lowest branches, and can make a real mode imaginary.", "A negative frequency is an imaginary one.", "The values leave out spin–orbit coupling.", "The remaining notes are on the crystal's structure and ground state.", "The ground state's two gaps alone don't show whether spin–orbit coupling has inverted the bands."], "caution": "Some of these results are doubtful; see the notes after them.", "structure": {"cell": {"a": 5.811}, "sites": [["Sn", "4a", 0, 0, 0], ["S", "4b", 0.5, 0.5, 0.5]], "relaxed_in": "r²SCAN", "starting_structure": "a calculated one from the Materials Project"}, "values": {"has_imaginary_modes": null, "highest_frequency_cm-1": 243, "optical_frequencies_at_gamma_cm-1": null, "frequencies_at_zone_boundary_cm-1": null, "dispersion_cm-1": null, "density_of_states": null, "mean_frequency_cm-1": null, "zero_point_energy_meV_per_atom": null, "vibrational_entropy_J_per_K_mol_atoms": null, "isochoric_heat_capacity_J_per_K_mol_atoms": null}, "ground_state": {"method": "r²SCAN", "program": "our DFT code", "energy_above_hull_meV_per_atom": 96, "magnetic_order": "none"}, "notes_on_the_results": {"notes": ["The imaginary modes weren't calculated again with more k-points, although too few can make one where the bands are steep.", "It isn't settled whether any mode is imaginary. The lowest calculated mode is 109i cm⁻¹ at X. It has 71% of its kinetic energy on S and 29% on Sn, and moves the atoms mostly along the wavevector. S moves furthest.", "This metal's bands cross so steeply that the k-mesh of its ground state shows a gap. In our test on such a metal, KMo₃Se₃, a strongly imaginary mode vanished with three times the k-points along its chains, so only the highest frequency counts as a value.", "The sums over the modes don't count as values, since they need every mode to be real, which is in doubt. With every imaginary mode, which is 8.4% of all, taken as a real one of the same size, the sums over the zone give a mean frequency of 107 cm⁻¹, a zero-point energy of 19.9 meV per atom, and at 298 K an entropy of 46.2 and a heat capacity of 24.2 J/(K·mol of atoms).", "It's calculated as a metal, without LO–TO splitting, so if the real crystal has a gap, the top of each band of modes may be too low.", "The remaining notes are on the crystal's structure and ground state.", "The crystal lies 96 meV per atom above another structure of this formula, a measured one (COD 8104281) in space group Pnma.", "The ground state's bands, in r²SCAN, touch or overlap only slightly, and that functional can close a real gap."]}, "run_times": {"this_property": ["Our DFT code, r²SCAN single point (2 atoms, 6,912 k-points): 10 s on 4 vCPUs (AMD EPYC).", "Our DFT code, r²SCAN single point, 11 runs: from 20 s (4 atoms, 3,456 k-points) to 76 s (8 atoms, 1,728 k-points) on 16 vCPUs (AMD EPYC), summing to 8.3 min.", "phonopy, phonon spectrum and thermal properties from given force constants (2 atoms): 2 s on 4 vCPUs (Intel Xeon).", "phonopy, phonon density of states from given force constants (2 atoms): 3 s on 4 vCPUs (Intel Xeon).", "phonopy, phonon dispersion from given force constants (2 atoms): 2 s on 4 vCPUs (Intel Xeon).", "Together these used 2.2 vCPU-hours."]}}